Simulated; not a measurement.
{"formula": "Mg2ZnSe2S", "space_group": "Cmc2_1", "property": "doping limits", "method": {"name": "r²SCAN supercells of the charged native defects, at one k-point, corrected for their size, and set against HSE06's band edges", "program": "VASP 6.6.1, with our DFT code for the band edges and the permittivity, and pydefect 0.10.1 for the correction", "known_error": "Where two crystals' limits differed by 0.75 eV or more, the one with the lower value had reached the higher measured carrier density in 26 of 26 p-type pairs, mostly against three oxides, and 36 of 47 n-type ones, and in wide gaps the limits can be too hopeful by 0.7 eV or more."}, "notes": ["A limit is the Fermi level at which the first of these native defects costs nothing, and says nothing of whether a dopant dissolves or is shallow.", "The remaining notes are on the crystal's structure and ground state.", "The gap in r²SCAN is typically 20 to 30% too narrow, by our tests."], "values": {"host_band_gap_eV": 3.53, "p_type_limit_above_valence_band_eV": 0.15, "n_type_limit_below_conduction_band_eV": 0.07, "growth_for_these_limits": "the best for each doping"}, "structure": {"cell": {"a": 12.335, "b": 7.063, "c": 6.575}, "sites": [["Mg", "8b", 0.1598, 0.1744, 0], ["Zn", "4a", 0, 0.3483, 0.4813], ["Se", "8b", 0.1596, 0.1752, 0.6086], ["S", "4a", 0, 0.3472, 0.1233]], "relaxed_in": "r²SCAN", "starting_structure": "a calculated one from the Alexandria database"}, "ground_state": {"method": "r²SCAN", "program": "our DFT code", "energy_above_hull_meV_per_atom": 30, "magnetic_order": "none"}, "notes_on_the_results": {"notes": ["The limits are from vacancies of Mg, Zn, Se and S; interstitial Mg, Zn, Se and S; the antisites S on Mg, S on Zn, Se on Mg, Se on Zn, Mg on S, Mg on Se, Zn on S and Zn on Se. Net charges are in brackets, with any spin. With its electrons paired, each is taken at its usual charges, or, if it has none, at growing charges of both signs, up to one that is too great for it, and beyond 4 only as far as its ions' full charges lead. Unpaired electrons are tried where one of those states has a level for them. A listed state needn't be the defect's stable one anywhere in the gap, and at a high charge may include carriers that the host traps beside it. The supercell has 48 atoms, and its images lie 9.6 Å apart. There, at one mean-value k-point, away from Γ, VASP relaxed 111 defect structures with PBEsol, and then, with r²SCAN, each defect's best at each charge that it held. A relaxation stops, often at its first step in the second functional, once it is predicted to gain under 4 meV more in the first or 8 meV in the second, and that gain is counted. One that runs out of steps may have up to 50 meV left. The size correction (after Kumagai and Oba) uses a static permittivity of 7.2 to 7.8 by axis.", "Aligned by the mean electrostatic potential, HSE06's valence-band top lies 0.38 eV below r²SCAN's, and its conduction-band bottom 0.04 eV above r²SCAN's, whose gap is 3.12 eV with the supercell's settings. The chemical potentials are bounded by the crystal's competing phases, calculated in our DFT code with r²SCAN at 0 K. Any lower form of its own formula is ignored. These energies put the crystal 30 meV per atom above its competing phases of other formulas, so it is taken as level with them, which narrows the chemical potentials' range or fixes them.", "p-type limit: 0.15 eV, counted from the valence-band top into the gap. With the Fermi level there, interstitial Mg (2+) costs nothing. This is with chemical potentials, counted from the elements at 0 K, of −2.91 eV for Mg, −1.67 eV for Zn, −0.03 eV for Se and −0.44 eV for S, in equilibrium with solid MgS from the Materials Project, solid MgSe from the Materials Project, solid ZnSe from the Materials Project and solid MgSe₂ from the Materials Project.", "In that growth, with the Fermi level at the valence-band top, the formation energies, in the order in which the donors would pin it, are −0.30 eV for interstitial Mg (2+), 0.10 eV for interstitial Zn (2+), 0.31 eV for Se on Mg (2+), 0.35 eV for the Se vacancy (2+), 0.44 eV for the S vacancy (2+), 0.65 eV for Se on Zn (2+), 2.10 eV for Mg on S (4+), 2.42 eV for Mg on Se (4+), 1.42 eV for S on Mg (2+), 3.30 eV for Zn on Se (4+), 1.70 eV for S on Zn (2+), 0.86 eV for Se on Mg (+, spin 1/2), 2.79 eV for Zn on S (3+, spin 1/2), 2.91 eV for Mg on S (3+, spin 1/2), 2.99 eV for Zn on Se (3+, spin 1/2), 3.06 eV for Mg on Se (3+, spin 1/2), 1.04 eV for Se on Zn (+, spin 1/2), 2.81 eV for Zn on S (2+), 2.86 eV for Zn on Se (2+), 3.48 eV for Mg on S (2+), 1.79 eV for S on Mg (+, spin 1/2), 3.93 eV for Mg on Se (2+), 1.99 eV for interstitial Zn (+, spin 1/2), 2.05 eV for S on Zn (+, spin 1/2), 2.34 eV for the S vacancy (+, spin 1/2), 2.53 eV for the Se vacancy (+, spin 1/2), 2.74 eV for interstitial Mg (+, spin 1/2), 4.48 eV for Zn on S (+, spin 1/2), 4.72 eV for Zn on Se (+, spin 1/2), 5.52 eV for Mg on S (+, spin 1/2) and 6.22 eV for Mg on Se (+, spin 1/2). Where a defect costs more at a greater charge, by these energies it never takes that charge with the Fermi level in the gap. For Zn on S (4+) there is only a rough estimate from PBEsol, by which it would pin the Fermi level later. Interstitial Mg (2+) has 2 S at 2.60 to 2.92 Å, 4 Se at 2.66 to 2.88 Å, 1 Zn at 2.81 Å and 2 Mg at 2.95 to 2.98 Å.", "n-type limit: 0.07 eV, counted from the conduction-band bottom into the gap. With the Fermi level there, the Mg vacancy (2−) costs nothing. The mean of this limit and that from DD-RSH-CAM's edge is too near zero to tell whether n-type doping is hindered. This is with chemical potentials, counted from the elements at 0 K, of −1.24 eV for Mg, 0.00 eV for Zn, −1.70 eV for Se and −2.11 eV for S, in equilibrium with elemental Zn, solid MgS from the Materials Project, solid MgSe from the Materials Project and solid ZnSe from the Materials Project.", "In that growth, with the Fermi level at the conduction-band bottom, the formation energies, in the order in which the acceptors would pin it, are −0.13 eV for the Mg vacancy (2−), −0.05 eV for the Zn vacancy (2−), 1.82 eV for interstitial S (2−), 3.74 eV for S on Mg (4−), 3.07 eV for Se on Mg (3−, spin 1/2), 2.09 eV for the S vacancy (2−), 4.20 eV for Se on Mg (4−), 3.37 eV for S on Mg (3−, spin 1/2), 2.29 eV for interstitial Se (2−), 5.10 eV for Zn on Se (4−), 5.25 eV for Zn on S (4−), 2.63 eV for Se on Mg (2−), 4.09 eV for Zn on S (3−, spin 1/2), 4.16 eV for Zn on Se (3−, spin 1/2), 2.90 eV for S on Mg (2−), 2.96 eV for Zn on S (2−), 3.03 eV for the Se vacancy (2−), 4.59 eV for Mg on Se (3−, spin 1/2), 6.38 eV for Mg on S (4−), 4.91 eV for Mg on S (3−, spin 1/2), 7.40 eV for Mg on Se (4−), 3.72 eV for Zn on Se (2−), 1.87 eV for the Mg vacancy (−, spin 1/2), 3.89 eV for Mg on S (2−), 2.03 eV for the S vacancy (−, spin 1/2), 2.04 eV for the Zn vacancy (−, spin 1/2), 2.57 eV for the Se vacancy (−, spin 1/2), 2.68 eV for Zn on S (−, spin 1/2), 5.56 eV for Mg on Se (2−), 3.19 eV for interstitial S (−, spin 1/2), 3.36 eV for interstitial Se (−, spin 1/2), 3.38 eV for Zn on Se (−, spin 1/2), 3.52 eV for Mg on S (−, spin 1/2), 3.96 eV for Se on Mg (−, spin 1/2), 4.64 eV for S on Mg (−, spin 1/2) and 4.97 eV for Mg on Se (−, spin 1/2). Where a defect costs more at a greater charge, by these energies it never takes that charge with the Fermi level in the gap. For a lower form of S on Mg (4−), a lower form of Se on Mg (4−) and a lower form of Mg on Se (2−) there is only a rough estimate from PBEsol, by which each would pin the Fermi level later. Around the Mg vacancy (2−), its nearest S (at first 2.46 Å away) moves about 0.05 Å inwards, and its 3 nearest Se (at first 2.57 Å away) move about 0.05 Å inwards.", "HSE06 often falls short in a gap this wide. DD-RSH-CAM, a hybrid whose exact exchange follows the crystal's screening in r²SCAN, puts the band edges 4.4 eV apart, by our DFT code and without spin–orbit coupling. With its edges in place of HSE06's, the same defects would give a p-type limit of 0.65 eV and an n-type limit of 0.43 eV. In our tests on four oxides and nitrides, published n-type limits lay within about 0.2 eV of DD-RSH-CAM's, and three p-type ones between the two hybrids'.", "S on Mg (4+), S on Mg (3+), S on Zn (4+), S on Zn (3+), Se on Mg (4+), Se on Mg (3+), Se on Zn (4+) and Se on Zn (3+) are left out, since each doesn't hold that charge here, and takes electrons from the valence band or from distant atoms. Whether a defect holds a charge was tested only in PBEsol or r²SCAN, so a state that is left out might be held with the Fermi level between r²SCAN's band edge and HSE06's. The p-type limit lies beyond r²SCAN's own band edge, so such a state could pin the Fermi level sooner."]}, "run_times": {"this_property": ["Our DFT code, r²SCAN single point (12 atoms, 36 k-points): 10 s on 4 vCPUs (AMD EPYC).", "Our DFT code, HSE06 single point (12 atoms, 3×3×3 k-mesh): 38 s on 16 vCPUs (AMD EPYC).", "Our DFT code, r²SCAN single point with band energies (12 atoms, 64 k-points, bands at 4 k-points): 14 s on 4 vCPUs (AMD EPYC).", "Our DFT code, r²SCAN DFPT Γ-point phonons, permittivity and Born charges with their ground state (12 atoms, 36 k-points, further k-points of its own for the field's response): 40 s on 16 vCPUs (AMD EPYC).", "pydefect, finite-size charge corrections, 179 runs: 2 to 5 s each on 4 vCPUs, summing to 7.8 min.", "Our DFT code, r²SCAN DFPT permittivity and Born charges with their ground state (12 atoms, 36 k-points, further k-points of its own for the field's response): 16 s on 16 vCPUs (AMD EPYC).", "Our DFT code, RPA@r²SCAN dielectric matrix at one q-point with its ground state (12 atoms, 4 k-points, 1,195 empty bands, 150 eV screening cutoff): 40 s on 16 vCPUs (AMD EPYC).", "Our DFT code, DD-RSH-CAM single point (12 atoms, 3×3×3 k-mesh): 55 s on 16 vCPUs (AMD EPYC).", "Its runs, timed or not, include those on the perfect crystal, and any on an element, but not those behind its hull of competing phases."]}}